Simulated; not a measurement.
{"formula": "Ti2CoPt2CuAl2", "space_group": "P-4m2", "property": "Bader charges", "method": {"name": "r²SCAN, with Bader's analysis of the density", "program": "our DFT code", "known_error": "In our tests on over 100 crystals, our DFT code's and VASP's mean charges of an element differed by 0.01 e in the median, and by about 0.3 e at most, in perchlorates, where our DFT code's match a calculation with all the electrons."}, "notes": ["A Bader charge is not an oxidation state: in a salt it's usually smaller, and in an alloy it also counts how the atoms share the space.", "Our own script averages the atoms' charges, and gives any maximum of the density on a bond between two like atoms of a non-metal or metalloid to those atoms.", "Electrons between the atoms, as in an electride, count as an atom's unless the density has a maximum there.", "The values leave out spin–orbit coupling.", "The remaining notes are on the crystal's structure and ground state.", "r²SCAN can give a metal moments that are too large, or that the real one lacks, and can choose the wrong order."], "caution": "The crystal's structure or ground state is in some doubt; see the notes after the results.", "structure": {"cell": {"a": 4.323, "c": 6.046}, "sites": [["Ti", "2g", 0, 0.5, 0.248], ["Co", "1a", 0, 0, 0], ["Pt", "1b", 0.5, 0.5, 0], ["Pt", "1d", 0, 0, 0.5], ["Cu", "1c", 0.5, 0.5, 0.5], ["Al", "2g", 0, 0.5, 0.7507]], "relaxed_in": "r²SCAN", "starting_structure": "a calculated one from the Open Quantum Materials Database"}, "values": {"mean_charges_e": {"Ti": 1.5, "Co": -0.55, "Pt": -2.74, "Cu": -0.57, "Al": 1.8}, "mean_basin_volumes_Å3": {"Ti": 9.3, "Co": 14.7, "Pt": 26.1, "Cu": 14.4, "Al": 6.6}}, "ground_state": {"method": "r²SCAN", "program": "our DFT code", "energy_above_hull_meV_per_atom": 0, "magnetic_order": "antiferromagnetic", "kind_of_order_is_decided_in_this_method": false}, "notes_on_the_results": {"notes": ["The remaining notes are on the crystal's structure and ground state.", "The magnetic order is undecided, since the lowest states are too close to rank with confidence."]}, "run_times": {"this_property": ["Our DFT code, r²SCAN single point with Bader charges (16 atoms, 384 k-points, spin-polarised): 60 s on 16 vCPUs (AMD EPYC)."]}}